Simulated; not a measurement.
{"formula": "Ba3Ag2Zn2Sb4", "space_group": "P-3m1", "property": "Bader charges", "method": {"name": "r²SCAN+rVV10, with Bader's analysis of the density", "program": "our DFT code", "known_error": "In our tests on over 100 crystals, our DFT code's and VASP's mean charges of an element differed by 0.01 e in the median, and by about 0.3 e at most, in perchlorates, where our DFT code's match a calculation with all the electrons."}, "notes": ["A Bader charge is not an oxidation state: in a salt it's usually smaller, and in an alloy it also counts how the atoms share the space.", "Our own script averages the atoms' charges, and gives any maximum of the density on a bond between two like atoms of a non-metal or metalloid to those atoms.", "Electrons between the atoms, as in an electride, count as an atom's unless the density has a maximum there.", "The values leave out spin–orbit coupling."], "structure": {"cell": {"a": 4.74, "c": 17.107}, "sites": [["Ba", "1a", 0, 0, 0], ["Ba", "2c", 0, 0, 0.275], ["Ag", "2d", "1/3", "2/3", 0.1389], ["Zn", "2d", "1/3", "2/3", 0.5624], ["Sb", "2d", "1/3", "2/3", 0.4015], ["Sb", "2d", "1/3", "2/3", 0.8635]], "relaxed_in": "r²SCAN+rVV10", "starting_structure": "a calculated one, made by putting other elements into a structure from the Materials Project or the Crystallography Open Database and relaxing it with the learned potential PET-OMat"}, "values": {"mean_charges_e": {"Ba": 1.32, "Ag": -0.37, "Zn": 0.34, "Sb": -0.97}, "mean_basin_volumes_Å3": {"Ba": 28.3, "Ag": 25.8, "Zn": 19.9, "Sb": 39.2}}, "ground_state": {"method": "r²SCAN+rVV10", "program": "our DFT code", "energy_above_hull_meV_per_atom": 38, "magnetic_order": "none"}, "run_times": {"this_property": ["Our DFT code, r²SCAN+rVV10 single point with Bader charges (11 atoms, 324 k-points): 19 s on 16 vCPUs (AMD EPYC)."]}}